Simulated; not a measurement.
{"formula": "CoPd2Cu", "space_group": "R-3m", "property": "band gap", "method": {"name": "HSE06, without phonons or spin–orbit coupling", "program": "dft", "known_error": "In our tests HSE06 closed several narrow gaps, of up to 0.3 eV, and an optical one of 0.75 eV. A zero can also be false where the real crystal has a lower symmetry."}, "notes": ["The remaining notes are on the crystal's structure and ground state.", "r²SCAN puts the magnetic metals Cr, Fe and Co too low in energy beside many of their compounds, so one that has been made can seem unstable, most of all where that element is among its competing phases.", "r²SCAN can give a metal moments that are too large, or that the real one lacks, and can choose the wrong order."], "structure": {"cell": {"a": 2.689, "c": 25.488}, "sites": [["Co", "3a", 0, 0, 0], ["Pd", "6c", 0, 0, 0.2506], ["Cu", "3b", 0, 0, 0.5]], "relaxed_in": "r²SCAN", "starting_structure": "a calculated one from the Alexandria database"}, "values": {"band_gap_eV": 0.0}, "ground_state": {"method": "r²SCAN", "program": "dft", "energy_above_hull_meV_per_atom": 90, "band_gap_eV": 0.0, "magnetic_order": "ferromagnetic"}, "notes_on_the_results": {"notes": ["Neither spin has a gap at the Fermi level in HSE06.", "HSE06's result is from a start with a U on the d or f orbitals (but none in the result), which ends 53 meV per atom below the usual start, with no atom moved.", "The remaining notes are on the crystal's structure and ground state.", "Another structure of this formula, one built by analogy with a form of MnPd₂Cu, in space group Fm-3m, lies 73 meV per atom below the crystal."]}, "run_times": {"this_property": ["HSE06 single point with band energies, 2 runs (4 atoms, 432 k-points, bands at 7 k-points, spin-polarised): 4.9 to 7.2 min each on 16 vCPUs (Intel Xeon).", "HSE06 single point (4 atoms, 432 k-points, spin-polarised): 3.8 min on 16 vCPUs (Intel Xeon).", "Together these used 4.2 vCPU-hours."]}}